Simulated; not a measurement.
{"reaction": "[Fe(H₂O)₆]³⁺ + C₅H₈NO₂⁻ ⇌ [Fe(C₅H₉NO₂)(OH)(H₂O)₄]²⁺ + H₂O", "what": "Binding of C₅H₈NO₂⁻, to give Fe(III) with 1 × L-prolinate, at a net charge of +2", "ligand": {"name": "L-prolinate", "as_a_neutral_molecule": "C₅H₉NO₂", "SMILES_without_its_movable_protons,_and_with_its_donors_numbered": "[O-:2]C(=[O:3])[C@@H]1CCC[NH:1]1"}, "about": "An equilibrium in water at 25 °C and infinite dilution, of the sort that decides what wet etches, cleans and polishes dissolve and keep in solution. A complex here has one central atom, and is given in its lowest form found, with whatever number of bound waters that has. Ions and ligands are crossed to fill series, so many of these species would really precipitate, polymerise or react further, or form too slowly to be seen, and none of that is considered.", "series": ["Binding of C₅H₈NO₂⁻, to give M(III) with 1 × L-prolinate, at a net charge of +2", "Binding of L, with a charge of −1, to give Fe(III) with 1 × L, at a net charge of +2", "Binding of C₅H₈NO₂⁻, to give Fe(III) with n × L-prolinate, at a net charge of +3 − n"], "method": {"solvent": "There are two models of the water, both inside a continuum. The fuller one gives each solute 12 explicit outer waters, beyond any that are bound to its centre. The other has no outer waters. The continuum has no hydrogen bonds, and hydrates small or highly charged ions too weakly, so without outer waters a reaction that neutralises charge is often too favourable by many powers of ten.", "structures": "The learned potential OrbMol-v2, with a cheap continuum and corrections from DFT, searched the number of bound waters, the donors, the protons' places, the shape and the conformation. The lowest forms were then relaxed in B3LYP-D4 by PySCF, in C-PCM water with SMD's radii, with def2-SVP on H to F, def2-TZVP on heavier atoms (less the main groups' f functions), and diffuse functions on N, chalcogens and halogens. They were ranked by their free energy in ωB97M-V, the main method, less 8 kJ/mol for each bound water, which is our estimate of its gain from outer waters. The lowest was given outer waters, as were any close second and any likely form with one or two more bound waters, which may last only among outer ones. The lowest of those was then taken, by that method and the potential's vibrations, or by DFT's own where those were in doubt. It's used in every method. The model with no outer waters uses the form from which that cluster was begun, which needn't be its own lowest. Except under its clusters, a species is described below as it is with no outer waters.", "outer_waters": "The learned potential searched about 250 arrangements of the outer waters on that form, and B3LYP-D4 relaxed the whole of the likeliest cluster in which the solute keeps its protons and ligands. Its vibrations are from one-sided differences of DFT's forces, less the potential's estimate of their anharmonic error. A solute X has the chemical potential of X(H₂O)₁₂, less that of (H₂O)₁₂ at a twelfth of the liquid's concentration. One minimum so stands for the liquid's many arrangements. Bound waters may come off as it relaxes, which leaves more than 12 outer ones, and those further ones are subtracted at water's own chemical potential. The solute's conformation isn't searched again among the waters, so it may keep an inner hydrogen bond that they would really open. A free ligand, or an ion with only water's ligands, usually has the mean of two or three independent searches. Any CCSD(T) value with outer waters is ωB97M-V's, plus what CCSD(T) changes in the reaction without them, in which each proton is for this counted as H₃O⁺ less H₂O. There is none if a species has another form among the waters.", "free_energies": "All methods share the terms for nuclear motion: a rigid rotor with B3LYP-D4's unscaled harmonic vibrations, from differences of its forces, with Grimme's free-rotor entropy for modes under about 100 cm⁻¹. Small imaginary wavenumbers, which waters' nearly free turns often give, count as real. The terms include the spin's multiplicity and the symmetry number, which for a complex and its clusters is that of its donors on the nearest ideal polyhedron, halved if it's chiral and its ligand isn't. A linear complex has the whole molecule's, if that is larger. Other forms, conformers and orbital degeneracy aren't counted. Solutes are at 1 mol/L, and water is the pure liquid.", "stand_ins": "So it searched again, with a closed-shell element standing in for the centre, for the forms of [Fe(C₅H₉NO₂)(OH)(H₂O)₄]²⁺. DFT relaxed both results with the real element, and the second was taken if it was clearly lower or a new form.", "energies": "Final energies are single points by PySCF, in the def2-TZVPD basis with density fitting, in SMD's continuum of water at 25 °C, with SMD18's radii for Br and I and at least 2 Å for each metal. Elements past Kr have def2's scalar-relativistic core potentials, and there is no other relativity, no spin–orbit coupling and no counterpoise correction. The second continuum is C-PCM, with 1.2 times the van der Waals radii (1.32 Å for H, and at least 2.4 Å for metals) and no surface tensions. The values in a vacuum are on the same structures. There most ions with two or more negative charges don't bind their last electrons, which only the basis holds in. Open shells are unrestricted. Several fillings of the centre's open shell were tried where its levels lie close.", "water": "With outer waters, a water molecule's chemical potential is the step from (H₂O)₁₂ to (H₂O)₁₃, by the means of about 16 searches of each. Without them, it's that of one molecule in the continuum, at 55.34 mol/L.", "properties": "Charges, spins and Wiberg's bond orders are of ωB97M-V's orbitals in SMD, in intrinsic atomic orbitals that are built on the free atoms' Hartree–Fock orbitals. The frontier levels are that calculation's too, where the lowest empty one is often a diffuse state, and the dipole is about the centre of mass.", "tests": "Of 464 species that were searched again with twice the starts, 13 came out over 14 kJ/mol lower with outer waters, which is 2.5 powers of ten in a constant, and 13 as much higher. The largest fall was 25 kJ/mol. Of 925 searches of outer waters on ions that had several, 1 ended over 25 kJ/mol above their middle one, or the lower of two. Such a stray is left out, but wouldn't be noticed in a complex with a ligand, which nearly always has only one. In 189 reactions with no outer waters, ωB97M-V/def2-QZVPPD was 2.9 kJ/mol from the main method on average (4.2% of their free energies' mean size). In 189 reactions with no outer waters, ωB97M-V by Psi4 was 0.9 kJ/mol from the main method on average (1.3% of their free energies' mean size).", "runs": "The runs below include those on rival forms, whose warnings needn't apply to the forms that are used."}, "results": [{"model": "with 12 outer waters", "equation": "[Fe(H₂O)₆]³⁺ + C₅H₈NO₂⁻ ⇌ [Fe(C₅H₉NO₂)(OH)(H₂O)₄]²⁺ + H₂O", "known_error": "Against 553 binding constants that were measured, or follow from measured constants, ωB97M-V's values with 12 outer waters were 2.5 powers of ten off on average (50% of their mean size), with a mean error of +1.8. The other methods' average misses were: PBE0-D3(BJ) 3.3, r²SCAN-D4 2.9, CCSD(T) 2.5 (on 131). Between like-charged cases that differ only in the ion or the ligand, the 2741 changes were off by 67% of their measured mean size, and 92% of the 1754 of a power of ten or more had the right sign. Within one oxidation state, the 2708 changes were off by 67% of their measured mean size, and 92% of the 1736 of a power of ten or more had the right sign. The check of ωB97M-V, whose marks were 2 powers of ten, 50% and 85%, was missed. For the 172 with a ligand that we class, like this one, as binding by two donors, the mean error was +2.3, with a standard deviation of 1.8. For the 51 with this case's charges, the mean error was +0.3, with a standard deviation of 2.1. For the 19 with this ion, the mean error was +2.4, with a standard deviation of 4.2. Too few have this ligand to give an error for those.", "scatter": "Independent searches of one solute's outer waters scatter by about 6 kJ/mol, which here is a standard deviation of about 1.3 in the value.", "log₁₀ K of binding": {"ωB97M-V": 8.9, "PBE0-D3(BJ)": 8.7, "r²SCAN-D4": 9.2}, "agreement": "The 3 methods agree in sign, and span 0.5, or 6% of ωB97M-V's value. They share the structures and the model of the water, whose errors aren't in that spread."}, {"model": "with no outer waters", "equation": "[Fe(H₂O)₆]³⁺ + C₅H₈NO₂⁻ ⇌ [Fe(C₅H₉NO₂)(OH)(H₂O)₄]²⁺ + H₂O", "known_error": "Against 553 binding constants that were measured, or follow from measured constants, ωB97M-V's values with no outer waters were 9.3 powers of ten off on average (185% of their mean size), with a mean error of +9.3. The other methods' average misses were: PBE0-D3(BJ) 10.0, r²SCAN-D4 10.1, LC-ωPBE-D3(BJ) 10.4, CCSD(T) 9.1 (on 188). Between like-charged cases that differ only in the ion or the ligand, the 2741 changes were off by 121% of their measured mean size, and 93% of the 1754 of a power of ten or more had the right sign. Within one oxidation state, the 2708 changes were off by 120% of their measured mean size, and 93% of the 1736 of a power of ten or more had the right sign. The check of ωB97M-V, whose marks were 2 powers of ten, 50% and 85%, was missed. For the 172 with a ligand that we class, like this one, as binding by two donors, the mean error was +9.8, with a standard deviation of 4.6. For the 51 with this case's charges, the mean error was +10.5, with a standard deviation of 5.4. For the 19 with this ion, the mean error was +18.2, with a standard deviation of 9.7. Too few have this ligand to give an error for those.", "log₁₀ K of binding": {"ωB97M-V": 25.6, "PBE0-D3(BJ)": 26.9, "r²SCAN-D4": 28.5, "LC-ωPBE-D3(BJ)": 27.0}, "agreement": "The 4 methods agree in sign, and span 2.9, or 11% of ωB97M-V's value. They share the structures and the model of the water, whose errors aren't in that spread.", "in_another_continuum": {"ωB97M-V in C-PCM": 38.5}}], "free_energy's_parts_kJ_per_mol": {"ωB97M-V energy in a vacuum": -1606.4, "ωB97M-V SMD solvation": 1436.1, "B3LYP-D4 nuclear motion, with spin and symmetry": 24.1, "total with no outer waters": -146.3, "ωB97M-V change to the model with outer waters": 95.4, "total with 12 outer waters": -50.9}, "species": [{"species": "[Fe(H₂O)₆]³⁺", "spin": "sextet", "spins_tried": ["sextet"], "ωB97M-V_⟨S²⟩": 8.754, "coordination_number": 6, "shape": "octahedral", "bonds_to_the_centre": [{"donor": "H₂O", "B3LYP-D4_lengths_Å": [2.031, 2.032, 2.033, 2.034, 2.035, 2.036], "ωB97M-V_bond_orders": [0.27, 0.26, 0.27, 0.27, 0.27, 0.27]}], "ωB97M-V_charges_e": {"Fe": 2.03, "H₂O, on average": 0.16}, "ωB97M-V_spin_on_the_centre": 4.42, "most_positive_proton": {"on": "O", "ωB97M-V_charge_e": 0.46, "B3LYP-D4_bond_length_Å": 0.974}, "ωB97M-V_levels_eV": {"highest filled": -12.939, "lowest empty": -2.692}, "ωB97M-V_dipole_D": 3.85, "ωB97M-V_SMD_solvation_energy_kJ_per_mol": -1959.8, "B3LYP-D4_zero_point_energy_kJ_per_mol": 389.2, "symmetry_number": 24, "searched": {"relaxations by the learned potential": 264, "constitutions ranked by DFT": 7, "forms that DFT began to relax": 4}, "its_clusters_with_outer_waters": [{"hydrogen_bonds_given_to_the_outer_waters": 12, "hydrogen_bonds_taken_from_them": 2, "ωB97M-V_charge_on_them_e": 1.03, "B3LYP-D4_bonds_to_the_centre_Å": {"H₂O": [2.023, 2.024, 2.038, 2.044, 2.055, 2.057]}, "ωB97M-V_chemical_potential_less_that_with_no_outer_waters_kJ_per_mol": -102.1}, {"hydrogen_bonds_given_to_the_outer_waters": 12, "hydrogen_bonds_taken_from_them": 1, "ωB97M-V_charge_on_them_e": 1.04, "B3LYP-D4_bonds_to_the_centre_Å": {"H₂O": [2.01, 2.022, 2.025, 2.03, 2.066, 2.083]}, "ωB97M-V_chemical_potential_less_that_with_no_outer_waters_kJ_per_mol": -101.3}, {"hydrogen_bonds_given_to_the_outer_waters": 12, "hydrogen_bonds_taken_from_them": 1, "ωB97M-V_charge_on_them_e": 1.06, "B3LYP-D4_bonds_to_the_centre_Å": {"H₂O": [2.021, 2.022, 2.025, 2.046, 2.066, 2.074]}, "ωB97M-V_chemical_potential_less_that_with_no_outer_waters_kJ_per_mol": -102.6}]}, {"species": "C₅H₈NO₂⁻", "spin": "singlet", "most_positive_proton": {"on": "N", "ωB97M-V_charge_e": 0.29, "B3LYP-D4_bond_length_Å": 1.019}, "ωB97M-V_most_negative_donor's_charge_e": -0.79, "ωB97M-V_levels_eV": {"highest filled": -8.525, "lowest empty": 1.207}, "ωB97M-V_dipole_D": 11.22, "ωB97M-V_SMD_solvation_energy_kJ_per_mol": -295.2, "B3LYP-D4_zero_point_energy_kJ_per_mol": 343.4, "symmetry_number": 1, "searched": {"relaxations by the learned potential": 176, "constitutions ranked by DFT": 1, "forms that DFT began to relax": 3}, "its_clusters_with_outer_waters": [{"hydrogen_bonds_given_to_the_outer_waters": 0, "hydrogen_bonds_taken_from_them": 6, "ωB97M-V_charge_on_them_e": -0.45, "ωB97M-V_chemical_potential_less_that_with_no_outer_waters_kJ_per_mol": -16.0}, {"hydrogen_bonds_given_to_the_outer_waters": 0, "hydrogen_bonds_taken_from_them": 6, "ωB97M-V_charge_on_them_e": -0.45, "ωB97M-V_chemical_potential_less_that_with_no_outer_waters_kJ_per_mol": -12.0}, {"hydrogen_bonds_given_to_the_outer_waters": 0, "hydrogen_bonds_taken_from_them": 7, "ωB97M-V_charge_on_them_e": -0.48, "ωB97M-V_chemical_potential_less_that_with_no_outer_waters_kJ_per_mol": -19.4}]}, {"species": "[Fe(C₅H₉NO₂)(OH)(H₂O)₄]²⁺", "spin": "sextet", "spins_tried": ["sextet"], "ωB97M-V_⟨S²⟩": 8.757, "coordination_number": 6, "shape": "octahedral", "opposite_each_other": ["H₂O and H₂O", "H₂O and OH", "H₂O and carboxyl O of C₅H₉NO₂"], "bonds_to_the_centre": [{"donor": "carboxyl O of C₅H₉NO₂", "B3LYP-D4_lengths_Å": [1.99], "ωB97M-V_bond_orders": [0.31]}, {"donor": "OH", "B3LYP-D4_lengths_Å": [1.84], "ωB97M-V_bond_orders": [0.68]}, {"donor": "H₂O", "B3LYP-D4_lengths_Å": [2.106, 2.107, 2.139, 2.181], "ωB97M-V_bond_orders": [0.2, 0.22, 0.18, 0.15]}], "ωB97M-V_charges_e": {"Fe": 1.9, "C₅H₉NO₂": 0.29, "OH": -0.57, "H₂O, on average": 0.09}, "ωB97M-V_spin_on_the_centre": 4.3, "the_ligands'_movable_protons_are_on": {"amine N": 1}, "most_positive_proton": {"on": "O", "ωB97M-V_charge_e": 0.446, "B3LYP-D4_bond_length_Å": 0.972}, "ωB97M-V_levels_eV": {"highest filled": -10.881, "lowest empty": -1.284}, "ωB97M-V_dipole_D": 5.55, "ωB97M-V_SMD_solvation_energy_kJ_per_mol": -788.2, "B3LYP-D4_zero_point_energy_kJ_per_mol": 681.2, "symmetry_number": 1, "searched": {"relaxations by the learned potential": 660, "constitutions ranked by DFT": 87, "forms that DFT began to relax": 20}, "other_forms": [{"form": "[Fe(C₅H₉NO₂)(OH)(H₂O)₃]²⁺", "spin": "sextet", "shape": "octahedral", "donors": {"carboxyl O of C₅H₉NO₂": 2, "H₂O": 3, "OH": 1}, "the_ligands'_movable_protons_are_on": {"amine N": 1}, "free_energy_above_it_with_no_outer_waters_kJ_per_mol": {"ωB97M-V": 14.4, "PBE0-D3(BJ)": 15.5, "r²SCAN-D4": 16.5, "LC-ωPBE-D3(BJ)": 10.6}}], "B3LYP-D4_harmonic_wavenumbers_cm⁻¹": "19 30 35 49 69 88 109 112 117 131 143 160 167 173 183 191 208 218 229 236 268 292 318 345 346 361 395 414 440 449 532 565 568 612 620 622 629 636 650 676 780 830 843 867 911 927 933 951 994 1033 1041 1097 1169 1192 1229 1249 1287 1310 1336 1347 1350 1390 1442 1445 1458 1465 1565 1566 1576 1583 1587 1632 3064 3082 3107 3136 3137 3151 3181 3197 3343 3486 3735 3736 3743 3775 3785 3811 3814 3819", "B3LYP-D4_atoms_Å": "Fe 0.000 0.000 0.000; O -0.734 2.899 -1.550; C -0.736 2.892 -0.307; O -0.491 1.879 0.434; C -1.046 4.178 0.460; C -2.329 4.102 1.312; C -3.419 4.633 0.374; C -2.724 5.787 -0.337; N -1.310 5.283 -0.534; H -0.160 4.434 1.055; H -2.513 3.080 1.669; H -2.218 4.759 2.186; H -4.316 4.974 0.910; H -3.721 3.861 -0.351; H -3.140 6.056 -1.315; H -2.662 6.679 0.299; H -1.190 4.878 -1.478; O -1.574 -0.806 0.510; O 0.957 -0.315 1.850; O 0.944 -1.805 -0.651; O -0.438 0.315 -2.036; O 1.962 0.805 -0.510; H -0.580 1.302 -2.101; H -0.623 6.041 -0.445; H -1.668 -1.769 0.441; H 0.381 -0.380 2.630; H 1.673 0.300 2.082; H 0.958 -2.519 0.009; H 0.573 -2.198 -1.460; H -1.271 -0.099 -2.316; H 2.485 0.260 -1.121; H 1.950 1.697 -0.897", "its_clusters_with_outer_waters": [{"hydrogen_bonds_given_to_the_outer_waters": 9, "hydrogen_bonds_taken_from_them": 4, "ωB97M-V_charge_on_them_e": 0.44, "B3LYP-D4_bonds_to_the_centre_Å": {"carboxyl O of C₅H₉NO₂": [2.028], "OH": [1.88], "H₂O": [2.078, 2.105, 2.115, 2.127]}, "ωB97M-V_chemical_potential_less_that_with_no_outer_waters_kJ_per_mol": -31.5}], "the_first_cluster's_B3LYP-D4_atoms_Å": "Fe 0.000 0.000 0.000; O -1.614 2.487 -1.614; C -1.471 2.611 -0.388; O -0.996 1.720 0.403; C -1.907 3.894 0.308; C -3.310 3.783 0.963; C -4.235 4.561 0.016; C -3.343 5.688 -0.488; N -2.022 5.004 -0.695; H -1.141 4.174 1.038; H -3.614 2.736 1.098; H -3.278 4.259 1.953; H -5.133 4.943 0.520; H -4.554 3.927 -0.826; H -3.659 6.153 -1.430; H -3.195 6.464 0.275; H -1.981 4.584 -1.636; O -1.174 -0.983 1.091; O 1.427 0.216 1.494; O 1.065 -1.709 -0.647; O -1.157 -0.178 -1.776; O 1.262 1.180 -1.204; H -1.357 0.758 -2.023; H -1.199 5.646 -0.585; H -1.015 -1.940 1.144; H 1.445 -0.529 2.164; H 2.368 0.432 1.253; H 0.916 -2.482 -0.027; H 0.861 -1.980 -1.573; H -0.648 -0.597 -2.513; H 1.806 0.785 -1.930; H 1.784 1.927 -0.816; O 1.208 -1.728 3.281; H 1.864 -1.831 4.012; H 0.398 -1.323 3.670; O 0.596 -3.467 1.264; H 1.026 -4.334 1.314; H 0.882 -2.966 2.067; O 2.774 -0.043 -3.107; H 3.354 0.437 -3.717; H 3.356 -0.479 -2.431; O 3.926 0.939 0.820; H 3.682 1.835 0.481; H 4.558 1.079 1.541; O 0.262 6.395 0.050; H 0.672 5.745 0.669; H 0.930 6.545 -0.637; O 0.555 -1.598 -3.312; H 0.442 -2.198 -4.064; H 1.383 -1.084 -3.471; O -1.140 -0.305 3.730; H -0.805 0.610 3.736; H -1.244 -0.506 2.764; O 0.169 2.347 2.868; H 0.830 1.673 2.610; H -0.474 2.251 2.135; O 1.429 4.542 1.782; H 1.999 4.951 2.451; H 0.952 3.807 2.247; O 2.756 3.178 -0.156; H 3.144 3.803 -0.786; H 2.310 3.725 0.543; O 3.052 -2.078 5.289; H 3.194 -1.281 5.825; H 3.932 -2.296 4.941; O 3.851 -1.232 -0.931; H 2.926 -1.492 -0.736; H 4.006 -0.472 -0.329"}], "run_times": ["a search by a learned potential (OrbMol-v2, with a cheap continuum), with single points by B3LYP-D4 in C-PCM water in PySCF, 3 runs (3 to 22 atoms): 18 to 140 s each on 8 vCPUs (AMD EPYC, Intel Xeon).", "relaxation of the likeliest forms by B3LYP-D4 in C-PCM water, in PySCF (22 atoms): 554 s on 8 vCPUs (AMD EPYC).", "a search by a learned potential (OrbMol-v2, with a cheap continuum), with single points and forces by B3LYP-D4 in C-PCM water in PySCF (22 atoms): 166 s on 8 vCPUs (AMD EPYC).", "relaxation of the likeliest forms by B3LYP-D4 in C-PCM water, in PySCF, 2 runs (3 to 16 atoms): 17 to 115 s each on 4 vCPUs (AMD EPYC).", "vibrations by B3LYP-D4 in C-PCM water, in PySCF (3 atoms): 5 s on 4 vCPUs (AMD EPYC).", "def2-TZVPD single points in PySCF, in four functionals in SMD water, and in ωB97M-V also in C-PCM and a vacuum, 6 runs (3 to 22 atoms): 11 to 854 s each on 4 vCPUs (AMD EPYC).", "vibrations by B3LYP-D4 in C-PCM water, in PySCF, 2 runs (16 to 19 atoms): 117 to 302 s each on 16 vCPUs (AMD EPYC).", "a search of outer waters by a learned potential (OrbMol-v2, with a cheap continuum), 7 runs (52 to 68 atoms): 899 to 1,765 s each on 32 vCPUs (AMD EPYC).", "relaxation with outer waters by B3LYP-D4 in C-PCM water, in PySCF, 6 runs (52 to 55 atoms): 549 to 1,444 s each on 16 vCPUs (AMD EPYC, Intel Xeon).", "vibrations with outer waters by B3LYP-D4 in C-PCM water, in PySCF, 21 runs (52 to 68 atoms): 1,234 to 5,599 s each on 32 vCPUs (AMD EPYC, Intel Xeon).", "def2-TZVPD single points in PySCF, in three functionals in SMD water, 6 runs (52 to 55 atoms): 971 to 1,897 s each on 16 vCPUs (AMD EPYC, Intel Xeon).", "a search by a learned potential (OrbMol-v2, with a cheap continuum), with single points and forces by B3LYP-D4 in C-PCM water in PySCF, 2 runs (35 atoms): 1,247 to 2,611 s each on 16 vCPUs (AMD EPYC).", "relaxation of the likeliest forms by B3LYP-D4 in C-PCM water, in PySCF, 3 runs (32 to 35 atoms): 648 to 1,854 s each on 16 vCPUs (AMD EPYC, Intel Xeon).", "a search by a learned potential (OrbMol-v2, with a cheap continuum and a closed-shell stand-in for the centre), with single points and forces by B3LYP-D4 in C-PCM water in PySCF (32 atoms): 934 s on 16 vCPUs (AMD EPYC).", "def2-TZVPD single points in PySCF, in four functionals in SMD water, and in ωB97M-V also in C-PCM and a vacuum, 8 runs (29 to 32 atoms): 1,170 to 1,730 s each on 8 vCPUs (AMD EPYC, Intel Xeon).", "vibrations by B3LYP-D4 in C-PCM water, in PySCF, 2 runs (29 to 32 atoms): 649 to 1,328 s each on 32 vCPUs (AMD EPYC).", "relaxation with outer waters by B3LYP-D4 in C-PCM water, in PySCF (68 atoms): 3,075 s on 32 vCPUs (Intel Xeon).", "def2-TZVPD single points in PySCF, in three functionals in SMD water (68 atoms): 2,141 s on 32 vCPUs (Intel Xeon)."]}